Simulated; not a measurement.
{"formula": "MgBe2As2", "space_group": "P-3m1", "property": "electric field gradients and quadrupole couplings", "method": {"name": "r²SCAN", "program": "dft", "known_error": "In our tests on 74 crystals, 83 quadrupole couplings of various elements lay typically 10% from the measured ones, and within 25% four times in five, though small ones can be far off."}, "notes": ["The gradients are for atoms at rest. Vzz is the tensor's principal value of largest size. A coupling is the size of eQVzz/h, for the isotope's tabulated quadrupole moment Q (Stone, IAEA, INDC(NDS)-0833, 2021)."], "values": {"sites": {"Mg": {"Vzz_1e21_V_per_m2": -0.104, "asymmetry": 0.0, "isotope": "25Mg", "quadrupole_coupling_size_MHz": 0.5, "highest_NQR_line_MHz": 0.15}, "Be": {"Vzz_1e21_V_per_m2": 0.064, "asymmetry": 0.0, "isotope": "9Be", "quadrupole_coupling_size_MHz": 0.082, "highest_NQR_line_MHz": 0.041}, "As": {"Vzz_1e21_V_per_m2": 1.72, "asymmetry": 0.0, "Vzz_axis": "along c (towards a neighbouring Be)", "isotope": "75As", "quadrupole_coupling_size_MHz": 12.9, "highest_NQR_line_MHz": 6.45}}}, "structure": {"cell": {"a": 3.779, "c": 6.416}, "sites": [["Mg", "1a", 0, 0, 0], ["Be", "2d", "1/3", "2/3", 0.375], ["As", "2d", "1/3", "2/3", 0.7362]], "relaxed_in": "r²SCAN", "starting_structure": "a calculated one from the Materials Project"}, "ground_state": {"method": "r²SCAN", "program": "dft", "energy_above_hull_meV_per_atom": 0, "magnetic_order": "none"}, "notes_on_the_results": {"notes": ["By Löwdin's projections, As's p orbital along the axis of Vzz holds 1.43 electrons, and the two across it 1.34 each on average. These counts move charge from anions to cations, so they compare only between sites with like neighbours, and to about 0.03 electron. In our tests an imbalance of under 0.2 electron followed the gradient poorly.", "The remaining notes are on the crystal's structure and ground state.", "At its size, the gap in r²SCAN is typically 20 to 40% too narrow, by our tests, and can be under half the real one."]}, "run_times": {"this_property": ["r²SCAN single point with electric field gradients (5 atoms, 576 k-points): 4 s on 4 vCPUs (AMD EPYC).", "r²SCAN single point (5 atoms, 576 k-points): 5 s on 4 vCPUs (AMD EPYC).", "Together these used 36 vCPU-seconds."]}}